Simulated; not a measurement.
{"material": "amorphous Zr₅₃Al₄₇ oxide", "nominal_atomic_percent": {"Al": 17.0, "O": 63.83, "Zr": 19.17}, "how_its_cells_were_made": "The learned potential PET-MAD-S 1.6 cooled 6 melts of about 100 atoms (starting temperature 3500 to 3800 K) at 77 to 83 K/ps, with its pressure corrected to DFT's, to 45% of their starting temperature, and then to 300 K in a few ps. VASP, in r²SCAN+rVV10 without spin, then relaxed each glass's atoms and volume at 0 K. Springs kept the hot anions from pairing. So fast a quench leaves more disorder than a real glass has, and the composition may really crystallise or unmix.", "cell": "Number 4 of 6. One cell's values scatter about the glass's.", "atoms_in_the_cell": {"Al": 18, "O": 65, "Zr": 19}, "structure": {"method": "A learned potential's quench, last relaxed in r²SCAN+rVV10 by our DFT code.", "cubic_cell_side_angstrom": 10.488, "positions_angstrom": {"Al": [[3.57, 6.27, 3.34], [10.33, 1.61, 8.35], [4.33, 3.53, 4.84], [8.05, 5.89, 3.25], [0.35, 0.44, 5.56], [0.57, 3.06, 2.2], [3.73, 4.05, 1.52], [9.14, 5.05, 0.56], [7.68, 10.18, 8.98], [0.63, 9.84, 2.76], [8.83, 8.36, 0.24], [9.86, 0.48, 0.64], [6.82, 4.94, 6.0], [5.36, 0.3, 4.52], [9.11, 3.33, 4.95], [3.08, 1.04, 2.25], [6.0, 8.05, 4.44], [6.02, 7.02, 1.52]], "O": [[6.28, 2.6, 8.81], [8.6, 1.04, 8.12], [2.36, 4.85, 6.97], [2.71, 6.81, 8.62], [4.39, 0.85, 1.07], [3.62, 5.31, 4.79], [5.26, 4.19, 6.24], [2.41, 2.74, 2.0], [2.81, 4.87, 0.19], [6.99, 1.26, 1.91], [9.59, 6.75, 0.48], [3.02, 7.86, 6.43], [6.04, 0.04, 9.74], [7.85, 4.82, 1.82], [0.16, 4.45, 1.17], [9.32, 6.99, 6.91], [3.37, 10.08, 9.19], [10.25, 4.14, 6.14], [8.38, 4.4, 9.65], [0.44, 0.79, 9.8], [4.4, 5.79, 1.86], [0.92, 1.33, 6.98], [9.51, 1.49, 5.06], [10.03, 1.53, 2.01], [6.73, 9.81, 7.44], [5.92, 6.66, 5.8], [10.32, 9.2, 1.09], [2.94, 10.35, 6.37], [4.83, 1.05, 7.62], [4.81, 3.49, 3.09], [8.33, 10.32, 0.18], [0.14, 3.32, 8.66], [3.85, 0.18, 3.58], [4.89, 1.86, 5.34], [7.74, 8.26, 5.26], [5.05, 9.31, 5.5], [9.51, 9.64, 3.6], [4.15, 7.83, 3.77], [5.16, 3.4, 0.49], [2.99, 2.56, 8.72], [7.82, 3.32, 6.46], [4.47, 5.1, 8.67], [4.83, 8.25, 0.9], [0.07, 3.66, 3.77], [6.04, 6.1, 0.01], [7.27, 5.57, 7.66], [1.95, 5.59, 2.96], [5.25, 7.63, 8.12], [1.3, 8.25, 3.3], [1.85, 10.47, 1.58], [6.34, 9.69, 3.31], [2.15, 7.62, 0.61], [2.63, 2.97, 5.15], [6.55, 6.79, 3.19], [1.39, 0.25, 4.14], [0.85, 6.61, 5.44], [7.84, 2.82, 3.69], [7.35, 8.21, 1.19], [9.56, 6.74, 3.16], [0.38, 5.83, 8.62], [8.21, 8.44, 9.03], [7.02, 0.7, 5.17], [8.09, 5.1, 4.78], [0.62, 8.77, 8.8], [0.39, 9.18, 6.0]], "Zr": [[4.52, 9.44, 7.54], [1.06, 7.45, 7.44], [3.01, 1.78, 6.75], [8.22, 0.7, 3.61], [6.31, 4.55, 9.29], [3.92, 6.66, 10.21], [1.92, 4.42, 8.89], [4.65, 1.6, 9.67], [9.35, 4.87, 7.77], [7.35, 7.75, 7.24], [6.6, 3.15, 2.19], [6.09, 9.89, 1.2], [9.74, 7.88, 4.89], [6.79, 1.63, 6.96], [1.42, 4.72, 4.98], [1.77, 9.5, 10.2], [2.82, 9.15, 4.69], [0.75, 6.77, 1.83], [4.12, 6.1, 6.88]]}}, "density": {"method": "The volume that VASP's r²SCAN+rVV10 gave after the learned potential's quench.", "known_error": "It was 4% from the measured density (root mean square) in 45 oxide glasses and dense films.", "g_per_cm3": 4.69}, "thermal_conductivity": {"method": "Calculated by the harmonic theory of Allen and Feldman, in r²SCAN+rVV10 without spin, by our plane-wave PAW DFT code. That relaxed the cell's atoms again at its volume, to 0.003 eV/Å, and found its force constants by perturbation theory, at 500 eV and Γ. They were interpolated to 4×4×4 wavevectors, with the long-ranged forces of the Born charges. A mode's diffusivity sums its couplings to the others by the heat flux, and we gave that sum's delta function a Gaussian's standard deviation of 1.3 meV, which is four spacings of the lower half of the modes. The modes have Bose–Einstein statistics, and the structure is frozen at every temperature. Anharmonicity, the long free paths of sound waves, any electrons' heat and a film's interfaces are left out.", "known_error": "It usually reads low, and it failed its check on films. For about 55 bulk oxide glasses at room temperature, it gave a median 0.8 of the measured value, and 0.65 to 1.1 for eight in ten. About a quarter of those were measured as diffusivities, which we multiplied by our own heat capacities. For 19 oxide and nitride films the median was 0.8 too, but that range was 0.5 to 1.6, and it predicted the changes between one laboratory's films no better than assuming none. In–Zn and In–Ga–Zn oxides read 0.45 to 0.75, and no oxide of Hf or Zr could be checked. Other temperatures are nearly unchecked, and the cold values can be much lower still, as Si₃N₄'s was at 100 K.", "at_300_k_w_per_m_k": 1.18, "along_x_y_and_z_at_300_k_w_per_m_k": [1.18, 1.19, 1.17], "by_temperature_w_per_m_k": {"100 K": 0.485, "150 K": 0.741, "200 K": 0.937, "250 K": 1.08, "300 K": 1.18, "400 K": 1.31, "500 K": 1.39, "600 K": 1.43}}, "dielectric_response": {"method": "Perturbation theory in r²SCAN+rVV10 by our DFT code, on a shifted 2×2×2 mesh, with the ions' part from the harmonic modes at Γ. One soft mode can dominate that part in a cell.", "known_error": "These weren't themselves checked against measurements. In 356 oxide cells both constants were a median 2% above those of a method in VASP, whose static constant erred by about 25% against measured oxides. That one was 1.6 to 1.8 times too high for five of nine films with much La or Zr, and only 0.4 to 0.6 of the four highest measured constants, those of Nb₂O₅, SrTa₂O₆, LaLuO₃ and a bismuth borate.", "electronic_dielectric_constant": 3.98, "static_dielectric_constant": 18.1, "mean_born_charges_e": {"Al": 2.97, "O": -2.27, "Zr": 4.96}}, "run_times": ["r²SCAN+rVV10 relaxation, perturbation theory with a field and Allen–Feldman sums in our DFT code (102 atoms): 444 s on 16 vCPUs (AMD EPYC)."]}